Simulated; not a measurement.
{"material": "amorphous La₀.₈Al₀.₂O₁.₅ on Ge", "family": "amorphous insulators on silicon, germanium and other cubic channels", "design": {"channel": "Ge", "host": "La", "guest": "Al", "share": 0.2, "nitrogen": 0}, "what": "one cell of amorphous La₀.₈Al₀.₂O₁.₅", "formula": "Al8La32O60", "method": "Quenched from the melt with the learned potential PET-MAD, which also gave the vibrations, and relaxed with its cell in r²SCAN (our DFT code). The gap with vibrations is from one snapshot, so its difference from the gap at rest is noisy. A gap is at Γ. It passes over one filled level for every 20 anions, and up to as many empty ones that are spread over fewer than ten atoms. The optical permittivity is from r²SCAN in VASP.", "check_against_measurements": {"summary": "This method failed its check, against internal photoemission from one group on 12 channels and photoemission from seven groups on silicon. Between channels, a change in the insulator's conduction edge over the channel's valence edge was 0.68 eV off (root mean square), where 0.5 was allowed and predicting no change gives 0.70. A change of insulator was 0.69 eV off for electrons, against 0.64, and 0.87 for holes, against 0.92. Without silica, both were about twice as far off as predicting no change. Against internal photoemission, the conduction edges of insulators other than silica lay 0.5 eV too low on silicon, on average, and 0.5 eV too high on germanium. Barriers for holes were 0.7 eV too high on average, and Al₂O₃'s and HfO₂'s on silicon 0.9 to 2.3 eV too high. Nine of the alloy channels weren't compared, SiGe among them. The channel's gap, which the barrier for electrons subtracts, is unchecked, as are the density, the permittivity and the bonds.", "properties": {}}, "caveats": ["By our own rule, a cell is partly crystallised if its cations' strongest Bragg peak is over half a perfect crystal's. Glassy ones have 0.15 to 0.4 of it, and some lie between.", "The hybrid's gaps of these glasses can miss those of real films by about 2 eV either way. Silica's is 9.9 eV against a measured 8.9 (Afanas'ev and Stesmans, 2000)."], "quench_ps": 13.8, "partly_crystallised": false, "density_g_cm3": 5.724, "optical_permittivity_zz": 3.928, "gap_ev": {"r2scan": 4.08, "hse06": 5.086, "dielectric_dependent_pbe0": 5.867, "dielectric_dependent_pbe0_with_vibrations": 5.276}, "cations": {"Al": {"anions_around": 4.125, "median_bond_angstrom": 1.779}, "La": {"anions_around": 6.531, "median_bond_angstrom": 2.485}}, "largest_force_left_ev_angstrom": 0.021, "structure_from_learned_potential": {"lattice_angstrom": [[11.806, 0.0, 0.0], [0.0, 11.806, 0.0], [0.0, 0.0, 11.806]], "sites_fractional": [["O", 0.6994, 0.3282, 0.5593], ["La", 0.295, 0.227, 0.7108], ["O", 0.1977, 0.9814, 0.0354], ["O", 0.6167, 0.1286, 0.8654], ["La", 0.1978, 0.4563, 0.9654], ["La", 0.921, 0.8688, 0.2331], ["O", 0.5883, 0.6821, 0.7005], ["La", 0.4259, 0.6287, 0.7926], ["O", 0.4985, 0.186, 0.336], ["O", 0.9102, 0.8784, 0.5812], ["La", 0.332, 0.0797, 0.4519], ["O", 0.8636, 0.0816, 0.8771], ["La", 0.6308, 0.3421, 0.208], ["O", 0.1302, 0.5542, 0.8089], ["O", 0.9088, 0.107, 0.6595], ["Al", 0.4465, 0.1305, 0.2047], ["La", 0.8534, 0.4104, 0.4789], ["La", 0.6035, 0.9178, 0.3434], ["O", 0.8039, 0.3387, 0.7817], ["La", 0.2051, 0.7966, 0.9472], ["O", 0.2994, 0.1095, 0.2344], ["O", 0.1437, 0.9662, 0.8062], ["La", 0.417, 0.614, 0.4567], ["Al", 0.9911, 0.6774, 0.0665], ["O", 0.109, 0.2758, 0.6559], ["O", 0.534, 0.0184, 0.1636], ["O", 0.3807, 0.8336, 0.0855], ["O", 0.989, 0.7315, 0.9287], ["O", 0.7707, 0.5356, 0.9124], ["La", 0.9715, 0.0432, 0.4931], ["La", 0.3291, 0.3526, 0.2681], ["O", 0.2969, 0.4885, 0.1416], ["Al", 0.6292, 0.5172, 0.975], ["O", 0.3278, 0.699, 0.2831], ["O", 0.3213, 0.3633, 0.8483], ["O", 0.0983, 0.7655, 0.1287], ["O", 0.0881, 0.7773, 0.3565], ["O", 0.9211, 0.2365, 0.3961], ["O", 0.8114, 0.775, 0.7849], ["La", 0.9848, 0.2301, 0.8063], ["La", 0.7095, 0.7896, 0.6022], ["La", 0.4916, 0.9738, 0.7903], ["Al", 0.5189, 0.8892, 0.0878], ["O", 0.4908, 0.4908, 0.5933], ["O", 0.5473, 0.4622, 0.8598], ["O", 0.2894, 0.6568, 0.6249], ["La", 0.7092, 0.1594, 0.6951], ["O", 0.1379, 0.1838, 0.9299], ["La", 0.6591, 0.4893, 0.6954], ["La", 0.5103, 0.319, 0.5037], ["O", 0.5952, 0.9116, 0.9631], ["O", 0.8003, 0.2193, 0.1828], ["O", 0.4116, 0.9232, 0.367], ["O", 0.8173, 0.5862, 0.6], ["O", 0.0743, 0.7392, 0.6826], ["O", 0.3054, 0.2735, 0.4972], ["O", 0.3072, 0.6273, 0.9589], ["La", 0.1297, 0.373, 0.4854], ["Al", 0.8637, 0.1416, 0.2911], ["O", 0.046, 0.542, 0.0909], ["O", 0.3561, 0.0248, 0.639], ["O", 0.1609, 0.994, 0.4906], ["Al", 0.1573, 0.6096, 0.6738], ["O", 0.3505, 0.8218, 0.8007], ["O", 0.6806, 0.3505, 0.0043], ["La", 0.2335, 0.8712, 0.644], ["O", 0.2575, 0.4916, 0.3969], ["Al", 0.8021, 0.3845, 0.9239], ["La", 0.9749, 0.7051, 0.4936], ["O", 0.0661, 0.5316, 0.5857], ["La", 0.7048, 0.64, 0.2804], ["O", 0.822, 0.7659, 0.3725], ["O", 0.5893, 0.7322, 0.4255], ["O", 0.5009, 0.2392, 0.6887], ["La", 0.2596, 0.8747, 0.246], ["O", 0.9338, 0.3497, 0.9798], ["O", 0.9996, 0.4991, 0.3575], ["La", 0.4909, 0.2761, 0.9104], ["O", 0.1257, 0.322, 0.2148], ["La", 0.4326, 0.635, 0.1179], ["O", 0.8585, 0.6882, 0.1357], ["O", 0.3525, 0.1011, 0.8706], ["O", 0.7697, 0.4481, 0.3088], ["O", 0.9891, 0.0643, 0.2463], ["O", 0.4952, 0.4523, 0.3355], ["La", 0.1265, 0.1429, 0.1334], ["La", 0.1523, 0.5988, 0.2644], ["La", 0.9391, 0.9236, 0.7766], ["La", 0.7354, 0.765, 0.9756], ["O", 0.6414, 0.9732, 0.6492], ["Al", 0.2145, 0.0569, 0.9066], ["O", 0.8211, 0.9196, 0.0726], ["O", 0.6124, 0.5242, 0.1264], ["O", 0.5656, 0.6573, 0.9587], ["O", 0.4608, 0.2526, 0.1179], ["La", 0.9413, 0.3968, 0.1858], ["La", 0.9317, 0.6084, 0.7848], ["O", 0.5996, 0.7949, 0.1782], ["La", 0.735, 0.0813, 0.0189], ["O", 0.7918, 0.0245, 0.3497]]}, "structure_after_r2scan": {"lattice_angstrom": [[11.916, -0.161, -0.087], [-0.161, 11.83, -0.195], [-0.087, -0.195, 11.573]], "sites_fractional": [["O", 0.6916, 0.3405, 0.5553], ["La", 0.2829, 0.2186, 0.707], ["O", 0.1949, 0.9893, 0.0363], ["O", 0.6246, 0.1257, 0.8447], ["La", 0.1918, 0.4445, 0.9632], ["La", 0.898, 0.886, 0.2335], ["O", 0.593, 0.6974, 0.7122], ["La", 0.4218, 0.6178, 0.7859], ["O", 0.5052, 0.1994, 0.3342], ["O", 0.0013, 0.8944, 0.5917], ["La", 0.353, 0.0852, 0.4591], ["O", 0.8925, 0.0948, 0.9077], ["La", 0.6318, 0.3435, 0.2132], ["O", 0.1071, 0.5091, 0.8007], ["O", 0.8863, 0.0964, 0.6696], ["Al", 0.45, 0.1342, 0.202], ["La", 0.8549, 0.4237, 0.4844], ["La", 0.6042, 0.9236, 0.3563], ["O", 0.8017, 0.3372, 0.7753], ["La", 0.22, 0.8031, 0.9424], ["O", 0.3045, 0.1245, 0.2344], ["O", 0.149, 0.9648, 0.8054], ["La", 0.409, 0.6165, 0.457], ["Al", 0.9902, 0.6905, 0.0816], ["O", 0.0958, 0.2201, 0.6245], ["O", 0.5356, 0.0221, 0.1672], ["O", 0.3777, 0.8345, 0.0839], ["O", 0.009, 0.7432, 0.9421], ["O", 0.7658, 0.5356, 0.9117], ["La", 0.0044, 0.0682, 0.5085], ["La", 0.3344, 0.3517, 0.2606], ["O", 0.2953, 0.4843, 0.1358], ["Al", 0.6269, 0.5121, 0.9771], ["O", 0.3351, 0.696, 0.2811], ["O", 0.3223, 0.3588, 0.8414], ["O", 0.0757, 0.7789, 0.1778], ["O", 0.1563, 0.748, 0.428], ["O", 0.9237, 0.248, 0.407], ["O", 0.8212, 0.7879, 0.7863], ["La", 0.979, 0.2351, 0.8038], ["La", 0.7088, 0.7876, 0.6015], ["La", 0.4802, 0.967, 0.7727], ["Al", 0.5155, 0.8929, 0.0885], ["O", 0.4951, 0.5037, 0.6024], ["O", 0.5491, 0.4521, 0.8563], ["O", 0.2821, 0.6164, 0.6316], ["La", 0.6976, 0.1571, 0.6649], ["O", 0.1441, 0.1924, 0.925], ["La", 0.6653, 0.4982, 0.7007], ["La", 0.5001, 0.3342, 0.5062], ["O", 0.5832, 0.9126, 0.956], ["O", 0.8008, 0.2235, 0.1886], ["O", 0.417, 0.9258, 0.3713], ["O", 0.821, 0.5943, 0.6075], ["O", 0.0757, 0.705, 0.6904], ["O", 0.299, 0.276, 0.4934], ["O", 0.2985, 0.623, 0.9494], ["La", 0.1239, 0.3557, 0.4606], ["Al", 0.8617, 0.1499, 0.3014], ["O", 0.0449, 0.5543, 0.091], ["O", 0.3354, 0.0109, 0.6379], ["O", 0.1807, 0.9964, 0.437], ["Al", 0.1476, 0.5741, 0.6714], ["O", 0.346, 0.8127, 0.788], ["O", 0.6845, 0.349, 0.0052], ["La", 0.2098, 0.857, 0.6208], ["O", 0.2584, 0.4838, 0.393], ["Al", 0.8002, 0.3864, 0.9202], ["La", 0.9846, 0.7015, 0.4946], ["O", 0.0529, 0.4988, 0.5755], ["La", 0.7028, 0.6453, 0.2791], ["O", 0.8286, 0.7742, 0.3876], ["O", 0.5923, 0.7304, 0.4283], ["O", 0.4848, 0.2191, 0.6686], ["La", 0.2515, 0.8726, 0.2735], ["O", 0.9339, 0.3619, 0.9748], ["O", 0.9954, 0.5147, 0.3506], ["La", 0.4917, 0.2676, 0.9023], ["O", 0.1192, 0.3245, 0.2249], ["La", 0.4297, 0.6372, 0.1141], ["O", 0.8492, 0.6981, 0.1301], ["O", 0.3543, 0.0997, 0.8692], ["O", 0.7706, 0.4586, 0.3074], ["O", 0.9842, 0.0724, 0.2587], ["O", 0.4925, 0.4613, 0.3388], ["La", 0.1231, 0.1399, 0.1404], ["La", 0.1598, 0.5941, 0.2669], ["La", 0.9506, 0.935, 0.7943], ["La", 0.7201, 0.7703, 0.9674], ["O", 0.6217, 0.9691, 0.6053], ["Al", 0.2156, 0.0626, 0.9076], ["O", 0.8079, 0.9286, 0.0699], ["O", 0.6058, 0.5219, 0.1289], ["O", 0.5628, 0.6486, 0.9579], ["O", 0.4681, 0.2503, 0.1097], ["La", 0.9375, 0.4039, 0.1825], ["La", 0.9368, 0.614, 0.8017], ["O", 0.599, 0.7988, 0.1748], ["La", 0.7341, 0.0918, 0.0144], ["O", 0.7839, 0.0341, 0.3534]]}, "run_times": ["r²SCAN and HSE06 on the channel's crystal in our DFT code (8 atoms): 44 s on 16 vCPUs (Intel Xeon).", "melt, quench and vibrations of the glass with PET-MAD, 6 runs (100 atoms): 1,351 to 2,062 s each on 4 vCPUs (AMD EPYC).", "r²SCAN relaxation of the glass in our DFT code, 6 runs (100 atoms): 191 to 629 s each on 16 vCPUs (AMD EPYC, Intel Xeon).", "levels of the glass in our DFT code, once with HSE06 and twice with dielectric-dependent PBE0, 6 runs (100 atoms): 270 to 634 s each on 16 vCPUs (AMD EPYC, Intel Xeon).", "melt and quench of the insulator on the channel with PET-MAD, 10 runs (219 atoms): 540 to 3,823 s each on 16 vCPUs (AMD EPYC, Intel Xeon).", "r²SCAN relaxation of the stack in our DFT code, 10 runs (219 atoms): 347 to 895 s each on 16 vCPUs (AMD EPYC, Intel Xeon)."]}